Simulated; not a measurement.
{"formula": "CaYMn2O6", "space_group": "Pmn2_1", "property": "band gap", "method": {"name": "HSE06, without phonons or spin–orbit coupling", "program": "dft", "known_error": "In our tests HSE06 and r²SCAN disagreed on which magnets are half-metals, as on Co₂MnSi and Co₂FeSi, and we have no test of one spin's gap against measurement."}, "notes": ["HSE06 exaggerates a metal's splitting of the spins, and can make a half-metal of one that really has no such gap, or no moments.", "The calculation keeps the crystal's symmetry, so it could miss a gap that needs orbitals or charges to order, or atoms to pair.", "The remaining notes are on the crystal's structure and ground state.", "r²SCAN+U can choose the wrong magnetic order, or give one to a crystal that really has none."], "caution": "The crystal's structure or ground state is in some doubt; see the notes after the results.", "structure": {"cell": {"a": 7.469, "b": 5.467, "c": 5.291}, "sites": [["Ca", "2a", 0, 0.1992, 0], ["Y", "2a", 0, 0.6884, 0.4744], ["Mn", "4b", 0.25, 0.2459, 0.4887], ["O", "2a", 0, 0.2776, 0.5707], ["O", "2a", 0, 0.7734, 0.8932], ["O", "4b", 0.2022, 0.9499, 0.2901], ["O", "4b", 0.2062, 0.4605, 0.1988]], "relaxed_in": "r²SCAN+U (U = 1.7 eV on Mn)", "starting_structure": "a calculated one from the Materials Project"}, "values": {"band_gap_eV": 0.0, "gap_of_one_spin_eV": 4.65, "sizes_of_the_largest_moments_within_atomic_spheres_μB": {"Mn": 3.12}}, "ground_state": {"method": "r²SCAN+U", "program": "dft", "energy_above_hull_meV_per_atom": 0, "band_gap_eV": 0.0, "magnetic_order": "ferromagnetic"}, "notes_on_the_results": {"notes": ["It is a half-metal in HSE06: the minority spin has a gap of 4.65 eV, with the Fermi level about 2.6 eV above the gap's lower edge.", "In r²SCAN+U it is a half-metal too.", "The remaining notes are on the crystal's structure and ground state.", "The crystal's relaxation began in space group Pc with 20 atoms in the primitive cell, and ended within 0.03 Å of the higher symmetry of space group Pmn2_1.", "The crystal comes out as a metal with its U, which suits insulators: a U favours moments, and an order of charges or orbitals that would open a gap can be missed."]}, "run_times": {"this_property": ["HSE06 single point with band energies, 2 runs (20 atoms, 80 k-points, bands at 8 k-points, spin-polarised): 1.7 to 1.9 min each on 16 vCPUs (AMD EPYC).", "PBEsol+U single point, 6 runs (20 atoms, 12 k-points, spin-polarised): 11 to 13 s each on 4 vCPUs (AMD EPYC), summing to 75 s.", "PBEsol+U search for the lowest filling of the orbitals (20 atoms, 12 k-points, spin-polarised, light settings): 84 s on 4 vCPUs (AMD EPYC).", "Together these used 67 vCPU-minutes."]}}